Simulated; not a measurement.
{"formula": "Sc2CrC3", "space_group": "Pbam", "property": "magnetic moments under pressure", "method": {"name": "r²SCAN, from cells of slightly less and more volume with the shape and atoms relaxed, at 0 K", "program": "dft", "known_error": "In our tests of r²SCAN on three strongly magnetic metals, the net moment's fall with pressure was within 12% of the measured one in two of them, but three times too small in YFe₂, and in 29 crystals whose d ln m/d ln V was 1 or more, another meta-GGA found no magnetic order in half, and typically differed by a factor of two in the rest."}, "notes": ["The remaining notes are on the crystal's structure and ground state.", "r²SCAN can give a metal moments that are too large, or that the real one lacks, and can choose the wrong order."], "caution": "Some of these results are doubtful; see the notes after them.", "values": {"log_moment_slope_with_log_volume": 4.83, "hydrostatic_bulk_modulus_GPa": 177}, "structure": {"cell": {"a": 5.771, "b": 14.095, "c": 3.284}, "sites": [["Sc", "2a", 0, 0, 0], ["Sc", "2d", 0, 0.5, 0.5], ["Sc", "4g", 0.1242, 0.3129, 0], ["Cr", "4h", 0.2013, 0.1539, 0.5], ["C", "4g", 0.1819, 0.5919, 0], ["C", "4h", 0.1053, 0.7784, 0.5], ["C", "4h", 0.1376, 0.8825, 0.5]], "relaxed_in": "r²SCAN", "starting_structure": "a measured one from the Crystallography Open Database"}, "ground_state": {"method": "r²SCAN", "program": "dft", "energy_above_hull_meV_per_atom": 0, "magnetic_order": "ferromagnetic"}, "notes_on_the_results": {"notes": ["With 2% less and more volume (steps of 0.02 in ln V), and the shape and atoms relaxed, in the same magnetic order, the pressure changes by +3.70 and −3.38 GPa, which is a bulk modulus of 177 GPa. Each 1% of volume changes a by 0.35%, b by 0.32% and c by 0.33%.", "The integral of the spin density's size, which is 0.29 μB per atom, changes by −9.79% when squeezed and by +9.55% when stretched, so d ln m/d ln V is 4.83. The net moment changes by −0.094 and +0.087 μB per formula unit.", "Its elastic constants didn't settle whether the structure is mechanically stable, and these results are for it with its symmetry kept."]}, "run_times": {"this_property": ["r²SCAN relaxation in a fixed cell, 6 runs (24 atoms, 336 k-points, spin-polarised): from 44 s (2 steps) to 95 s (4 steps) on 16 vCPUs (AMD EPYC), summing to 7.5 min."]}}